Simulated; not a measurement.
{"formula": "Mg3ZnS4", "space_group": "P-43m", "property": "point defect", "of": {"defect": "Zn on Mg's site"}, "method": {"name": "r²SCAN supercell at one k-point, searched from several starting structures in PBEsol, corrected for its size, and set against HSE06's band edges", "program": "VASP 6.6.1, with our DFT code for the band edges and the permittivity, and pydefect 0.10.1 for the correction", "known_error": "This sort of defect wasn't checked systematically, but donors' levels deeper than 0.1 eV were 0.4 eV from measured ones on average, and anion vacancies' 0.6 eV, and localised holes were up to 0.8 eV too deep; formation energies were 0.5 eV off for Schottky and Frenkel pairs, nearly all in halides, and a like calculation of neutral oxygen vacancies was 0.8 eV off."}, "notes": ["The remaining notes are on the crystal's structure and ground state.", "The gap in r²SCAN is typically 20 to 30% too narrow, by our tests."], "caution": "Some of these results are doubtful; see the notes after them.", "structure": {"cell": {"a": 5.594}, "sites": [["Mg", "3c", 0, 0.5, 0.5], ["Zn", "1a", 0, 0, 0], ["S", "4e", 0.2437, 0.2437, 0.2437]], "relaxed_in": "r²SCAN", "starting_structure": "a calculated one from the Alexandria database"}, "values": {"host_band_gap_eV": 4.1, "stable_charges": [1, 0], "transition_levels": [{"charges": "+1/0", "above_valence_band_eV": 0.07, "below_conduction_band_eV": 4.03}], "formation_energy_with_fermi_level_at_valence_band_top_eV": {"+2": 0.18, "+1": -0.07, "0": 0.0}, "formation_energy_with_fermi_level_in_mid_gap_eV": 0.0, "growth_for_these_energies": {"favours_the_defect": "most", "chemical_potentials_from_elements_at_0_K_eV": {"Zn": 0.0, "Mg": -1.39}, "in_equilibrium_with": ["the phases into which the crystal would decompose, in its place", "solid MgS from the Materials Project", "solid ZnS from the Materials Project"]}, "unpaired_electrons": {"+1": 1, "0": 0}}, "ground_state": {"method": "r²SCAN", "program": "our DFT code", "energy_above_hull_meV_per_atom": 35, "magnetic_order": "none"}, "notes_on_the_results": {"notes": ["Charges from +2 to −2 were calculated, in a supercell of 48 atoms whose images lie 9.7 Å apart. There, at one mean-value k-point, away from Γ, VASP relaxed 18 defect structures with PBEsol, and then, with r²SCAN, the best at each charge that the defect held. A relaxation stops, often at its first step in the second functional, once it is predicted to gain under 4 meV more in the first or 8 meV in the second, and that gain is counted. One that runs out of steps may have up to 50 meV left. The size correction (after Kumagai and Oba) uses a static permittivity of 6.8.", "Aligned by the mean electrostatic potential, HSE06's valence-band top lies 0.45 eV below r²SCAN's, and its conduction-band bottom 0.08 eV above r²SCAN's, whose gap is 3.57 eV with the supercell's settings. Unless it is said below, a deep level stays put while those edges move, so its depth changes by that edge's shift.", "At the level (+1/0) the hole is localised on a pair of S that were 3.81 Å apart. Its energy is taken from the orbital that it empties, in the distorted cell with that orbital filled, since r²SCAN would spread it out, and moves with the valence-band top from r²SCAN to HSE06. In our tests holes that spread this far over their neighbours came out 0.2 to 0.3 eV too deep in a cell of the usual size.", "At a charge of 0, it has 4 S at 2.35 Å, where Mg had 4 S at 2.44 Å. At a charge of +1 the defect has the localised hole. It is shared by two S, which close from 3.81 to 3.60 Å and hold 30% of its orbital each.", "At a charge of +2 it or the atoms near it can rearrange, but the best such structure that was found misses being stable by 0.25 eV where it comes nearest: it has 4 S at 2.23 to 2.46 Å, where Mg had 4 S at 2.44 Å, and lies 0.5 Å off the site, and 2 S atoms have moved 0.9 to 1.0 Å off their sites, and two S have formed a bond of 2.14 Å.", "These energies put the crystal 35 meV per atom above its competing phases of other formulas, so it is taken as level with them, which narrows the chemical potentials' range or fixes them.", "These further numbers aren't settled. The distortion that traps the hole costs 0.44 eV, so that its light would peak at 3.59 eV.", "With the Fermi level at the valence-band top, the formation energy is 5.26 eV at a charge of −1 and 9.28 eV at −2. By these runs those charges are never stable, and in a larger cell the defect may not keep them.", "With the Fermi level less than 0.07 eV above the valence-band top its energy is below zero, so it would form until it had pushed the Fermi level back.", "At a charge of +1 the hole is no deeper than so loose a carrier can come out too deep, so it may not be localised at all. The level (+1/0) lies so near the valence-band top that the charge +1 may not be stable. An electron that might trap itself beside it wasn't sought. Only the nearest neighbours are listed, so longer bonds may be left out. HSE06 often makes so wide a gap too narrow, by a few tenths of an eV or, in the widest, by over 2 eV, so levels may lie further from one edge or both than is given, and one just inside the true gap may be missed. The edges' error also passes into the formation energies of charged states, and of those with a shallow or localised carrier."]}, "run_times": {"this_property": ["Our DFT code, r²SCAN single point (8 atoms, 54 k-points): 2 s on 4 vCPUs (AMD EPYC 9R45).", "Our DFT code, HSE06 single point (8 atoms, 32 k-points): 11 s on 16 vCPUs (AMD EPYC).", "Our DFT code, r²SCAN single point with band energies (8 atoms, 108 k-points, bands at 4 k-points): 6 s on 4 vCPUs (AMD EPYC).", "Our DFT code, r²SCAN DFPT Γ-point phonons, permittivity and Born charges with their ground state (8 atoms, 54 k-points, further k-points of its own for the field's response): 38 s on 4 vCPUs (AMD EPYC).", "pydefect, finite-size charge corrections, 20 runs: 2 to 5 s each on 4 vCPUs (AMD EPYC), summing to 52 s.", "Its runs, timed or not, include those on the perfect crystal, and any on an element, but not those behind its hull of competing phases."]}}